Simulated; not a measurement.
{"formula": "Mn3Pd5", "space_group": "Cmmm", "property": "vacancy", "of": {"defect": "Pd vacancy", "site": ["Pd", "2b", 0.5, 0, 0], "charge": 0}, "method": {"name": "r²SCAN supercell, relaxed in a fixed cell", "program": "dft", "known_error": "In 25 pure metals the vacancy's energy was 0.3 eV from the measured one on average and up to 1.1 eV off; no alloy or metallic compound was checked, and of magnetic compounds only two oxides, whose O vacancies were 0.3 and 0.9 eV too high."}, "notes": ["It is in a ferrimagnetic supercell of 64 atoms that repeats every 10.9 Å.", "In the compound the chemical potential of Pd is at most its element's, and wherever it is lower, the vacancy costs less by as much.", "An element's sites are numbered in the order in which the structure lists them.", "The remaining notes are on the crystal's structure and ground state.", "r²SCAN can give a metal moments that are too large, or that the real one lacks, and can choose the wrong order.", "r²SCAN's large moments on Mn made several metals' volumes over 5% too large in our tests."], "structure": {"cell": {"a": 7.447, "b": 7.966, "c": 4.001}, "sites": [["Mn", "2a", 0, 0, 0], ["Mn", "4j", 0, 0.2669, 0.5], ["Pd", "2b", 0.5, 0, 0], ["Pd", "4e", 0.25, 0.25, 0], ["Pd", "4h", 0.2323, 0, 0.5]], "relaxed_in": "r²SCAN", "starting_structure": "a calculated one from the Materials Project"}, "values": {"formation_energy_with_its_atom_put_in_its_element_eV": 1.61, "the_same_with_no_atom_moved_eV": 1.68, "element_as": "fcc Pd (space group Fm-3m, ferromagnetic in r²SCAN, unlike the real metal; the moments lower it by about 10 meV per atom)", "change_of_net_moment_muB": 0.4}, "ground_state": {"method": "r²SCAN", "program": "dft", "energy_above_hull_meV_per_atom": 2, "magnetic_order": "ferrimagnetic"}, "notes_on_the_results": {"notes": ["Of the sites that DFT relaxed, the cheapest is Pd1.", "Relaxing moves the nearest atoms: 8 Pd by 0.04 Å inwards on average; 4 Mn by 0.03 Å inwards on average.", "A learned potential (PET-OMat) gave DFT its first guesses, and found no other low minimum by pushing the atoms around this vacancy. Also relaxed: Pd3, 0.18 eV higher (its largest move is Mn's 0.08 Å); Pd2, 0.20 eV higher (its largest move is Pd's 0.07 Å). That comparison is only on the relaxation's coarser k-points."]}, "run_times": {"this_property": ["The learned potential PET-OMat, relaxations of a supercell with a vacancy (63 atoms, 3 defect positions): 47 s on 16 vCPUs (AMD EPYC).", "r²SCAN relaxation in a fixed cell, 4 runs (16 k-points, spin-polarised): from 69 s (64 atoms, 3 steps) to 1.7 min (63 atoms, 3 steps) on 16 vCPUs (AMD EPYC), summing to 5.7 min.", "r²SCAN single point, 5 runs (spin-polarised): from 25 s (8 atoms, 1,152 k-points) to 3.6 min (63 atoms, 144 k-points) on 16 vCPUs (AMD EPYC), summing to 7.2 min.", "r²SCAN single point (8 atoms, 128 k-points, spin-polarised): 12 s on 4 vCPUs (AMD EPYC).", "Together these used 3.6 vCPU-hours.", "Its runs, timed or not, include those on the perfect crystal, but not any shared ones behind its element's energy."]}}